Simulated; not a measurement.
{"series": "Permittivity and gap: anatase TiO₂ with 1 Si for Ti in 8 formula units, as a (hkl) film at +2% biaxial strain", "what_changes": "the film's plane", "about": "These values are gathered from the members' own records, and the series may have further members that aren't given here. A pair of members is compared in the methods that have both. The methods disagree on it if two put it in opposite orders, each by more than any stated margin, and it's otherwise too close to tell if one is within that margin. Signs are counted likewise. A percentage is null where the mean size is within the margin. Agreement between methods doesn't show that they're right.", "quantities": [{"quantity": "1000 over the static permittivity normal to the film", "methods_and_checks": ["DFT in VASP at 0 K, in small ordered cells, from structures that the learned potential PET-MAD proposed. Each functional has its own relaxations. A ferroelectric cell's permittivity is that of one frozen domain. So a dopant or strain that makes it more polar can lower it here, and yet raise it at room temperature, by bringing the Curie point nearer. No such permittivity has a check against measurements. Of the checks against measurements that bear on such cells, r²SCAN+rVV10 passed 1 and missed 4, as the members' records say. It missed the check of changes with doping and alloying. A doped cell is one arrangement in one shape of cell, either of which can decide the sign of a change."], "members": [{"member": "(001)", "r²SCAN+rVV10": 43.4, "PBEsol": 41.1, "LDA": 43.5}, {"member": "(101)", "note": "By formal charges, its ions' shifts give a polarisation in µC/cm² of 1.7 in r²SCAN+rVV10, 1.6 in PBEsol and 1.5 in the LDA.", "r²SCAN+rVV10": 28.3, "PBEsol": 26.9, "LDA": 31.0}], "agreement": {"margin": 0.5, "all methods": {"on_each_member's_sign": {"agree": 2, "disagree": 0}, "on_each_pair's_order": {"agree": 1, "disagree": 0}}, "PBEsol against r²SCAN+rVV10": {"on_each_member's_sign": {"agree": 2, "disagree": 0}, "on_each_pair's_order": {"agree": 1, "disagree": 0}, "mean_difference": -1.85, "mean_absolute_difference_as_percent_of_the_mean_size": 5.2, "mean_absolute_difference_in_changes_between_members_as_percent_of_their_mean_size": 6.0}, "LDA against r²SCAN+rVV10": {"on_each_member's_sign": {"agree": 2, "disagree": 0}, "on_each_pair's_order": {"agree": 1, "disagree": 0}, "mean_difference": 1.4, "mean_absolute_difference_as_percent_of_the_mean_size": 3.9, "mean_absolute_difference_in_changes_between_members_as_percent_of_their_mean_size": 17.2}}}, {"quantity": "1000 over the mean static permittivity", "methods_and_checks": ["DFT in VASP at 0 K, in small ordered cells, from structures that the learned potential PET-MAD proposed. Each functional has its own relaxations. A ferroelectric cell's permittivity is that of one frozen domain. So a dopant or strain that makes it more polar can lower it here, and yet raise it at room temperature, by bringing the Curie point nearer. No such permittivity has a check against measurements. Of the checks against measurements that bear on such cells, r²SCAN+rVV10 passed 1 and missed 4, as the members' records say. It missed the check of changes with doping and alloying. A doped cell is one arrangement in one shape of cell, either of which can decide the sign of a change."], "members": [{"member": "(001)", "r²SCAN+rVV10": 13.6, "PBEsol": 13.1, "LDA": 19.7}, {"member": "(101)", "note": "By formal charges, its ions' shifts give a polarisation in µC/cm² of 1.7 in r²SCAN+rVV10, 1.6 in PBEsol and 1.5 in the LDA.", "r²SCAN+rVV10": 22.5, "PBEsol": 21.1, "LDA": 25.5}], "agreement": {"margin": 0.4, "all methods": {"on_each_member's_sign": {"agree": 2, "disagree": 0}, "on_each_pair's_order": {"agree": 1, "disagree": 0}}, "PBEsol against r²SCAN+rVV10": {"on_each_member's_sign": {"agree": 2, "disagree": 0}, "on_each_pair's_order": {"agree": 1, "disagree": 0}, "mean_difference": -0.95, "mean_absolute_difference_as_percent_of_the_mean_size": 5.3, "mean_absolute_difference_in_changes_between_members_as_percent_of_their_mean_size": 10.1}, "LDA against r²SCAN+rVV10": {"on_each_member's_sign": {"agree": 2, "disagree": 0}, "on_each_pair's_order": {"agree": 1, "disagree": 0}, "mean_difference": 4.55, "mean_absolute_difference_as_percent_of_the_mean_size": 25.2, "mean_absolute_difference_in_changes_between_members_as_percent_of_their_mean_size": 34.8}}}, {"quantity": "the permittivity between fields of ±1 MV/cm normal to the film", "methods_and_checks": ["DFT in VASP at 0 K, in small ordered cells, from structures that the learned potential PET-MAD proposed. Each functional has its own relaxations. Of the checks against measurements that bear on such cells, r²SCAN+rVV10 passed none and missed 1, as the members' records say. A doped cell is one arrangement in one shape of cell, either of which can decide the sign of a change."], "members": [{"member": "(001)", "r²SCAN+rVV10": 23.0, "PBEsol": 24.3, "LDA": 23.0}, {"member": "(101)", "r²SCAN+rVV10": 35.2, "PBEsol": 37.0, "LDA": 32.3}], "agreement": {"margin": 1.0, "all methods": {"on_each_member's_sign": {"agree": 2, "disagree": 0}, "on_each_pair's_order": {"agree": 1, "disagree": 0}}, "PBEsol against r²SCAN+rVV10": {"on_each_member's_sign": {"agree": 2, "disagree": 0}, "on_each_pair's_order": {"agree": 1, "disagree": 0}, "mean_difference": 1.55, "mean_absolute_difference_as_percent_of_the_mean_size": 5.3, "mean_absolute_difference_in_changes_between_members_as_percent_of_their_mean_size": 4.1}, "LDA against r²SCAN+rVV10": {"on_each_member's_sign": {"agree": 2, "disagree": 0}, "on_each_pair's_order": {"agree": 1, "disagree": 0}, "mean_difference": -1.45, "mean_absolute_difference_as_percent_of_the_mean_size": 5.0, "mean_absolute_difference_in_changes_between_members_as_percent_of_their_mean_size": 23.8}}}, {"quantity": "the gap, in eV", "methods_and_checks": ["DFT in VASP at 0 K, in small ordered cells, from structures that the learned potential PET-MAD proposed. Each functional has its own relaxations, but for the hybrids and any G₀W₀, which are on the r²SCAN+rVV10 structures. Of the checks against measurements that bear on such cells, HSE06 passed 1 and missed none, as the members' records say. A doped cell is one arrangement in one shape of cell, either of which can decide the sign of a change."], "members": [{"member": "(001)", "r²SCAN+rVV10": 2.09, "PBEsol": 1.72, "LDA": 1.66, "HSE06": 3.24, "dielectric-dependent hybrid": 3.13}, {"member": "(101)", "r²SCAN+rVV10": 2.24, "PBEsol": 1.88, "LDA": 1.84, "HSE06": 3.39, "dielectric-dependent hybrid": 3.29}], "agreement": {"margin": 0.02, "all methods": {"on_each_member's_sign": {"agree": 2, "disagree": 0}, "on_each_pair's_order": {"agree": 1, "disagree": 0}}, "PBEsol against r²SCAN+rVV10": {"on_each_member's_sign": {"agree": 2, "disagree": 0}, "on_each_pair's_order": {"agree": 1, "disagree": 0}, "mean_difference": -0.365, "mean_absolute_difference_as_percent_of_the_mean_size": 16.9, "mean_absolute_difference_in_changes_between_members_as_percent_of_their_mean_size": 6.7}, "LDA against r²SCAN+rVV10": {"on_each_member's_sign": {"agree": 2, "disagree": 0}, "on_each_pair's_order": {"agree": 1, "disagree": 0}, "mean_difference": -0.415, "mean_absolute_difference_as_percent_of_the_mean_size": 19.2, "mean_absolute_difference_in_changes_between_members_as_percent_of_their_mean_size": 20.0}, "HSE06 against r²SCAN+rVV10": {"on_each_member's_sign": {"agree": 2, "disagree": 0}, "on_each_pair's_order": {"agree": 1, "disagree": 0}, "mean_difference": 1.15, "mean_absolute_difference_as_percent_of_the_mean_size": 53.1, "mean_absolute_difference_in_changes_between_members_as_percent_of_their_mean_size": 0.0}, "dielectric-dependent hybrid against r²SCAN+rVV10": {"on_each_member's_sign": {"agree": 2, "disagree": 0}, "on_each_pair's_order": {"agree": 1, "disagree": 0}, "mean_difference": 1.04, "mean_absolute_difference_as_percent_of_the_mean_size": 48.3, "mean_absolute_difference_in_changes_between_members_as_percent_of_their_mean_size": 6.7}}}]}